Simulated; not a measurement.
{"formula": "ScF3", "space_group": "Pm-3m", "property": "point defect", "of": {"defect": "interstitial Sc"}, "method": {"name": "HSE06 supercell at one k-point, with the atoms held where r²SCAN left them after a search in PBEsol, and corrected for its size", "program": "VASP 6.6.1, with our DFT code for the band gap and the permittivities, and pydefect 0.10.1 for the correction"}, "notes": ["Charges from +3 to −1 were calculated, in a supercell of 48 atoms whose images lie 9.9 Å apart. There, at one mean-value k-point, away from Γ, VASP relaxed twelve defect structures with PBEsol, and then, with r²SCAN, the best at each charge that the defect held. A relaxation stops, often at its first step in the second functional, once it is predicted to gain under 4 meV more in the first or 8 meV in the second, and that gain is counted. One that runs out of steps may have up to 50 meV left. The size correction (after Kumagai and Oba) uses a static permittivity of 7.4.", "VASP then ran HSE06 on five of the defect's structures and on the perfect cell, with the atoms held. Those are the states that were stable in r²SCAN or might become so, with any other spin that lay lowest in PBEsol but that neither of the two could hold, and the hybrid hasn't tested any other charge. The valence-band top is the perfect cell's highest level, moved by r²SCAN's step from its k-point to the true top, and the gap of 8.8 eV is HSE06's by our DFT code.", "Where Sc has a partly filled d or f shell, its levels are less sure, since its structures and spins come from semilocal functionals, and a hybrid too can misplace such a shell.", "Each charge's spin was chosen at a k-point that splits degenerate levels, and in PBEsol unless another came close there, so a higher one may be the true one. Only the nearest neighbours are listed, so longer bonds may be left out.", "The remaining notes are on the crystal's structure and ground state.", "The gap of a halide in r²SCAN is typically 25 to 35% too narrow, by our tests."], "caution": "Some of these results are doubtful; see the notes after them.", "values": {"host_band_gap_eV": 8.8, "stable_charges": null, "transition_levels": [{"charges": "+3/+2", "above_valence_band_eV": 5.96, "below_conduction_band_eV": 2.83}, {"charges": "+2/0", "above_valence_band_eV": null, "below_conduction_band_eV": null}]}, "structure": {"cell": {"a": 4.03}, "sites": [["Sc", "1a", 0, 0, 0], ["F", "3d", 0.5, 0, 0]], "relaxed_in": "r²SCAN", "starting_structure": "a calculated one from the Materials Project"}, "ground_state": {"method": "r²SCAN", "program": "our DFT code", "energy_above_hull_meV_per_atom": 0, "magnetic_order": "none"}, "notes_on_the_results": {"notes": ["The study in r²SCAN has these doubts. At a charge of −1, but for the move of the conduction-band bottom to HSE06's, electrons are bound hardly more deeply than in the perfect crystal, if at all, and may lie on the host. So that charge isn't counted. The closed shell at a charge of +1 came out unstable beside a stable open one, from whose structure it wasn't started. So a lower form or spin of it may have been missed, and its energy and levels aren't settled. Whether a charge more negative than 0 is stable isn't known, since that turns on an energy that this method can't give. The hybrid ran only on its structures, so a level beside a charge of +1 and −1 isn't settled here either.", "As the Fermi level rises through the gap, the defect's charge seems to go from +3 to +2, then 0. (+3/+2) lies 5.96 eV above the valence-band top and 2.83 eV below the conduction-band bottom. (+2/0) isn't settled, and came out 7.90 eV above the valence-band top and 0.90 eV below the conduction-band bottom. It takes more than one electron at once (negative U), and there the charge +1 lies 0.86 eV higher. No negative state was found to be stable in the gap (though the crossing (0/−1) lies only 0.40 eV inside the conduction band).", "Counting from the valence-band top, the study from r²SCAN's energies, in the same gap, has (+3/+2) at 6.10 eV; (+2/0) at 7.59 eV; (0/−1) at 8.49 eV. Not all of that study's levels are settled.", "At a charge of +3, it has 8 F at 2.15 to 2.34 Å, and 3 F atoms have moved 0.8 to 0.9 Å towards it. At a charge of +2, with one unpaired electron and 97% of the atoms' spin on one Sc, it has 8 F at 2.34 to 2.51 Å. At a charge of 0, with one unpaired electron and 60% of the atoms' spin on one Sc, it has 5 F at 2.20 to 2.29 Å, and one F atom has moved 1.4 Å away from it.", "HSE06 often makes so wide a gap too narrow, by a few tenths of an eV or, in the widest, by over 2 eV, so levels may lie further from one edge or both than is given, and one just inside the true gap may be missed.", "The remaining notes are on the crystal's structure and ground state.", "The crystal's relaxation began in space group R32 with 4 atoms in the primitive cell, and ended within 0.03 Å of the higher symmetry of space group Pm-3m."], "on_the_method": {"known_error": "This sort of defect wasn't checked systematically, but donors' levels deeper than 0.1 eV were 0.3 eV from measured ones on average, and anion vacancies' 0.5 eV."}}, "run_times": {"this_property": ["Our DFT code, r²SCAN single point (4 atoms, 128 k-points): 5 s on 4 vCPUs (AMD EPYC).", "Our DFT code, HSE06 single point with band energies (4 atoms, 5×5×5 k-mesh, bands at 1 k-point): 17 s on 16 vCPUs (AMD EPYC).", "Our DFT code, r²SCAN single point with band energies (4 atoms, 7×7×7 k-mesh, bands at 4 k-points): 3 s on 4 vCPUs (AMD EPYC).", "Our DFT code, r²SCAN DFPT Γ-point phonons, permittivity and Born charges with their ground state (4 atoms, 128 k-points, further k-points of its own for the field's response): 9 s on 4 vCPUs (AMD EPYC).", "pydefect, finite-size charge corrections, 17 runs: 2 to 3 s each on 4 vCPUs (AMD EPYC), summing to 48 s.", "Its runs, timed or not, include those on the perfect crystal, and the semilocal search for the defect's structures."]}}